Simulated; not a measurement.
{"formula": "Mg2OSe", "space_group": "Pmmn", "property": "quasiparticle band gap", "method": {"name": "G₀W₀ from r²SCAN, without phonons or spin–orbit coupling, but for the values that name the coupling", "program": "dft", "known_error": "In our tests on 25 oxides such as SnO₂, CaO and LaAlO₃, G₀W₀ from r²SCAN missed 12 measured band gaps by 0.4 eV on average, either way, and lay 0.3 above 13 edges of absorption."}, "notes": ["For the gap with spin–orbit coupling, each band edge is moved as the coupling moves it in r²SCAN.", "Excitons absorb light below this gap: by some tens of meV in a covalent semiconductor, by up to several tenths of an eV in an oxide, and by 1 to 4 eV where molecular ions or separate groups, such as NO₂⁻ or VO₄³⁻, hold them.", "The DFT code gives the quasiparticle levels, and our own scripts extrapolate them in plane waves and k-points and interpolate them onto a denser mesh of k-points.", "Coordinates of k are in the reciprocal axes of the conventional cell."], "caution": "Some of these results are doubtful; see the notes after them.", "structure": {"origin_choice": 2, "cell": {"a": 3.684, "b": 4.047, "c": 8.092}, "sites": [["Mg", "2a", 0.25, 0.25, 0.1697], ["Mg", "2b", 0.25, 0.75, 0.4538], ["O", "2a", 0.25, 0.25, 0.4237], ["Se", "2a", 0.25, 0.25, 0.8339]], "relaxed_in": "r²SCAN", "starting_structure": "a calculated one from the Alexandria database"}, "values": {"band_gap_eV": 4.52, "gap_type": "indirect, but nearly direct", "valence_top_at": "zone-boundary point k = (0, 0, 0.5)", "conduction_bottom_at": "Γ", "least_direct_gap_eV": 4.57, "least_direct_gap_at": "Γ", "numerical_error_eV": 0.06, "quasiparticle_weight_at_valence_top": 0.8, "quasiparticle_weight_at_conduction_bottom": 0.83, "gap_between_the_same_states_in_r²SCAN_eV": 3.34, "gap_between_the_same_states_with_bare_exchange_eV": 9.7, "band_gap_with_spin_orbit_eV": 4.5, "least_direct_gap_with_spin_orbit_eV": 4.53}, "ground_state": {"method": "r²SCAN", "program": "dft", "energy_above_hull_meV_per_atom": 71, "band_gap_eV": 3.35, "magnetic_order": "none"}, "notes_on_the_results": {"notes": ["Other k-points, in another valley or along a flat band, lie so near an edge in energy that whether the gap is direct is too close to tell. Taken at face value, the valence band is 0.05 eV lower at Γ than at the zone-boundary point k = (0, 0, 0.5).", "On 75 k-points, with the screening and the empty bands cut off at 100 eV, G₀W₀'s gap is an unconverged 4.37 eV. Extrapolating the mesh, from 32 and 75 points, changes that by −0.01 eV. Extrapolating the basis, by runs with harder PAW files and cutoffs of up to 260 eV on a coarser mesh, and by a remainder that is fitted to higher cutoffs in small cells, changes it by +0.15 eV. The numerical error is about ±0.06 eV, mostly from the basis."]}, "run_times": {"this_property": ["G₀W₀@r²SCAN quasiparticle energies with their ground state, 5 runs (8 atoms): from 6 s (4 k-points, 316 bands, 100 eV screening cutoff) to 24 s (4 k-points, 1,190 bands, 260 eV screening cutoff) on 4 vCPUs (AMD EPYC), summing to 71 s.", "G₀W₀@r²SCAN quasiparticle energies with their ground state (8 atoms, 75 k-points, 316 bands, 100 eV screening cutoff): 10 s on 16 vCPUs (AMD EPYC).", "r²SCAN single point with band energies (8 atoms, 72 k-points, bands at 24 k-points): 7 s on 4 vCPUs (AMD EPYC).", "r²SCAN+SOC single point with band energies (8 atoms, 72 k-points, with a search for the band edges over many further k-points): 9 s on 16 vCPUs (AMD EPYC).", "Together these used 10 vCPU-minutes."]}}